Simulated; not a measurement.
{"material": "LaRh3Si2", "space_group": "P6/mmm (191)", "method": "Plane-wave PAW DFT in our DFT code, on a perfect, fully ordered crystal, which may really be disordered, or stable only at another pressure or temperature. The main method, r²SCAN, relaxed it at 0 K within its space group, and searched its primitive cell for a lower electronic or magnetic state. Its Fermi surface is in r²SCAN, PBEsol, LAK (the meta-GGA of Lebeda, Aschebrock and Kümmel), HSE06 and r²SCAN with spin–orbit coupling, all from that structure and any moments, with no further search. Spin–orbit coupling is left out unless it's named. The interpolated bands were cut into sheets at a row of energies, for a thermal mean at 295 K, and Chambers's formula was summed over the electrons' semiclassical orbits on them, without magnetic breakdown. Except in any section on phonons, the scattering isn't calculated. Every state is assumed to have either the same mean free path λ or the same relaxation time, whose size then cancels from the weak-field Hall coefficient. In PBEsol and r²SCAN with spin–orbit coupling the sheets are the program's coarser ones, since the run with the usual ones failed. The Hall tensors for assumed scattering in PBEsol and r²SCAN with spin–orbit coupling, at 295 K, and any bands' parts of them, come instead from further runs, in which our own code summed the weak-field limit of Chambers's formula over the sheets' triangles, with no orbits. Those sheets were cut at the usual accuracy, though in r²SCAN with spin–orbit coupling without the program's optional refinement.", "definitions": "The Hall tensor R is that of E = (R B) × J, and is negative for electrons. Its mean is a third of its trace. The Hall density is 1/|eR|, from that mean, and counts the carriers only for a single round pocket. ρλ is the resistivity times an equal path, and its mean is that of the mean conductivity. The Hall mobility is the size of the mean R over the mean resistivity, so in an anisotropic metal it mixes directions. It's left out where the anisotropy is extreme, or puts it above the mobility for every choice of axes. The ballistic conductance is per area of the named plane. x lies along a, y in the plane of a and b, and z at right angles to both.", "tests": "Our tests, as shares of a Hall tensor's largest component (or of 0.5e-10 m³/C, if that is more), for assumed scattering: in the main method, finer meshes and sheets moved about 4,000 metals' tensors at 0 K by a median 0.3%, about one in 100 by over 10%, and the worst by 56%. Our own sum over the triangles stands in for the orbits where the usual sheets failed, where ρλ differs over tenfold between directions, or where the tensors at 0 and 295 K lie very far apart. In PBEsol, VASP with BoltzTraP2 repeated 131 cells of up to 8 atoms within a median 2.5% for equal paths and 5% for equal times, though a tenth were over about 20% off, and the worst 73%. The finer settings moved the mean transverse magnetoresistance at 100 T nm by a median 0.3% of itself and up to 20%, where it's over 0.001%. HSE06's k-mesh is twice as coarse as the others', and neither it nor the phonons' meshes were tested.", "lab_check": "Our Hall coefficients missed their lab check, which was fixed beforehand for equal paths. In 15 nonmagnetic compounds at room temperature, two of them silicides and none an aluminide, the main method's differed from the measured ones by a median 59%, with one sign wrong, and 5 of 14 elements' signs were wrong too. For equal times the compounds' differed by 57%, with no sign wrong. With the phonons' own scattering they differed by 39%, with no sign wrong, in the 14 that gave a value. Most of the measurements are of films or were read off figures, and three doubtful ones were left out. Other studies of three of our worst misses, which we looked for only afterwards, differ from those used by up to tenfold and lie nearer to ours, so these figures may overstate our errors up to twofold.", "series": ["Crystals in P6/mmm with 1 La, 3 Rh and 2 X in the primitive cell: Hall coefficients"], "doubts": ["Some of these results are doubtful; see the notes after them."], "with_the_phonons'_scattering": "Its phonons weren't calculated, so its stability is unchecked too.", "Hall_coefficient_at_295_K_for_assumed_scattering_1e-10_m3_C": {"r²SCAN": {"equal_mean_free_paths": {"field along a": 3.59, "field along c": -11.4, "mean": -1.4}, "equal_relaxation_times": {"field along a": 0.492, "field along c": -8.38, "mean": -2.47}}, "PBEsol": {"equal_mean_free_paths": {"field along a": 4.0, "field along c": -10.9, "mean": -0.981}, "equal_relaxation_times": {"field along a": 0.878, "field along c": -7.96, "mean": -2.07}}, "LAK": {"equal_mean_free_paths": {"field along a": 3.13, "field along c": -12.1, "mean": -1.94}, "equal_relaxation_times": {"field along a": 0.282, "field along c": -9.19, "mean": -2.88}}, "HSE06": {"equal_mean_free_paths": {"field along a": -0.363, "field along c": -14.5, "mean": -5.08}, "equal_relaxation_times": {"field along a": -0.761, "field along c": -7.98, "mean": -3.17}}, "r²SCAN with spin–orbit coupling": {"equal_mean_free_paths": {"field along a": 3.5, "field along c": -11.7, "mean": -1.55}, "equal_relaxation_times": {"field along a": 0.59, "field along c": -8.43, "mean": -2.42}}}, "its_mean_for_equal_paths": {"sign": "All 5 methods with a value have it negative, though they share that assumption.", "range_across_methods_1e-10_m3_C": 4.1, "as_percent_of_their_mean_size": 190.0}, "from_that_mean": {"r²SCAN": {"sign": "as of electrons", "Hall_density_1e22_per_cm3": 4.47, "Hall_density_per_atom": 0.742, "Hall_mobility_for_each_nm_of_path_cm2_V_s": 0.787}, "LAK": {"sign": "as of electrons", "Hall_density_1e22_per_cm3": 3.22, "Hall_density_per_atom": 0.534, "Hall_mobility_for_each_nm_of_path_cm2_V_s": 1.08}, "HSE06": {"sign": "as of electrons", "Hall_density_1e22_per_cm3": 1.23, "Hall_density_per_atom": 0.204, "Hall_mobility_for_each_nm_of_path_cm2_V_s": 2.67}, "r²SCAN with spin–orbit coupling": {"sign": "as of electrons", "Hall_density_1e22_per_cm3": 4.02, "Hall_density_per_atom": 0.668, "Hall_mobility_for_each_nm_of_path_cm2_V_s": 0.871}}, "by_band_in_r²SCAN_for_equal_paths": {"about": "The bands near the Fermi level, upwards in energy, but for those with next to no part. Two that a screw axis sticks together on a face of the zone count as one.", "bands": [{"percent_of_the_conductivity": 46.0, "part_of_the_mean_Hall_coefficient_1e-10_m3_C": 1.72}, {"percent_of_the_conductivity": 36.7, "part_of_the_mean_Hall_coefficient_1e-10_m3_C": 0.881}, {"percent_of_the_conductivity": 17.3, "part_of_the_mean_Hall_coefficient_1e-10_m3_C": -4.0}]}, "magnetoresistance": {"about": "The rise of the resistivity in a field, in % and to no finer than 0.001, for equal paths. It depends only on the field times the path. A mean is over fields and currents along x, y and z. These values have no lab check.", "transverse_mean": {"r²SCAN": {"100 T nm": 1.5, "1000 T nm": 27.0}, "PBEsol": {"100 T nm": 1.6, "1000 T nm": 28.0}, "LAK": {"100 T nm": 1.3, "1000 T nm": 25.0}, "HSE06": {"100 T nm": 0.94, "1000 T nm": 23.0}, "r²SCAN with spin–orbit coupling": {"100 T nm": 1.3, "1000 T nm": 26.0}}, "longitudinal_mean": {"r²SCAN": {"100 T nm": 0.68, "1000 T nm": 12.0}, "PBEsol": {"100 T nm": 0.73, "1000 T nm": 12.0}, "LAK": {"100 T nm": 0.62, "1000 T nm": 12.0}, "HSE06": {"100 T nm": 0.49, "1000 T nm": 11.0}, "r²SCAN with spin–orbit coupling": {"100 T nm": 0.6, "1000 T nm": 12.0}}, "in_r²SCAN_at_100_T_nm": {"field along x": {"current along x": 0.95, "current along y": 2.4, "current along z": 1.4}, "field along y": {"current along x": 2.4, "current along y": 1.0, "current along z": 1.4}, "field along z": {"current along x": 0.65, "current along y": 0.65, "current along z": 0.078}}}, "Fermi_surface": {"r²SCAN": {"rho_lambda_1e-16_ohm_m2": {"along a": 41.3, "along c": 8.29, "mean": 17.7}, "mean_speed_1e5_m_s": 8.26, "ballistic_conductance_1e15_S_m2": {"(0001)": 0.673, "(10-10)": 0.238, "(11-20)": 0.239, "(10-11)": 0.571}}, "PBEsol": {"rho_lambda_1e-16_ohm_m2": {"along a": 41.0, "along c": 8.08, "mean": 17.4}, "mean_speed_1e5_m_s": 7.81, "ballistic_conductance_1e15_S_m2": {"(0001)": 0.689, "(10-10)": 0.241, "(11-20)": 0.242, "(10-11)": 0.584}}, "LAK": {"rho_lambda_1e-16_ohm_m2": {"along a": 41.7, "along c": 8.45, "mean": 18.0}, "mean_speed_1e5_m_s": 8.34, "ballistic_conductance_1e15_S_m2": {"(0001)": 0.661, "(10-10)": 0.236, "(11-20)": 0.237, "(10-11)": 0.56}}, "HSE06": {"rho_lambda_1e-16_ohm_m2": {"along a": 45.9, "along c": 8.74, "mean": 19.0}, "mean_speed_1e5_m_s": 9.82, "ballistic_conductance_1e15_S_m2": {"(0001)": 0.636, "(10-10)": 0.22, "(11-20)": 0.22, "(10-11)": 0.537}}, "r²SCAN with spin–orbit coupling": {"rho_lambda_1e-16_ohm_m2": {"along a": 41.5, "along c": 8.32, "mean": 17.8}, "mean_speed_1e5_m_s": 8.17, "ballistic_conductance_1e15_S_m2": {"(0001)": 0.67, "(10-10)": 0.238, "(11-20)": 0.238, "(10-11)": 0.568}}}, "at_0_K": {"Hall_coefficient_1e-10_m3_C": {"r²SCAN": {"equal_mean_free_paths": {"field along a": 4.43, "field along c": -11.4, "mean": -0.849}, "equal_relaxation_times": {"field along a": 0.431, "field along c": -8.59, "mean": -2.57}}}, "largest_change_of_a_component_with_finer_meshes_and_sheets_in_r²SCAN": {"equal_mean_free_paths": {"1e-10_m3_C": 0.13, "percent_of_the_largest_component": 1.2}, "equal_relaxation_times": {"1e-10_m3_C": 0.013, "percent_of_the_largest_component": 0.1}}}, "copper_calculated_likewise": {"Hall_coefficient_at_295_K_1e-10_m3_C": {"with_the_phonons'_scattering": {"r²SCAN": -0.399, "PBEsol": -0.389, "RPBE": -0.477}, "equal_mean_free_paths": {"r²SCAN": -0.357, "PBEsol": -0.358, "LAK": -0.35, "HSE06": -0.375}, "equal_relaxation_times": {"r²SCAN": -0.452, "PBEsol": -0.453, "LAK": -0.444, "HSE06": -0.472}}, "transverse_magnetoresistance_at_100_T_nm_percent": {"r²SCAN": 0.027, "PBEsol": 0.027, "LAK": 0.027, "HSE06": 0.028}}, "structure_in_r²SCAN": {"conventional_cell": {"lengths_A": [5.6231, 5.6231, 3.6374], "angles_deg": [90.0, 90.0, 120.0]}, "primitive_vectors_A": [[5.6231, 0.0, 0.0], [-2.8116, 4.8698, 0.0], [0.0, 0.0, 3.6374]], "fractional_sites": [["La", 0.0, 0.0, 0.0], ["Rh", 0.5, 0.0, 0.5], ["Rh", 0.0, 0.5, 0.5], ["Rh", 0.5, 0.5, 0.5], ["Si", 0.3333, 0.6667, 0.0], ["Si", 0.6667, 0.3333, 0.0]]}, "notes_on_the_results": {"doubts": ["In HSE06 the program warned of a possible lower state, with a gap or unpaired spins, though true metals can get that warning too. None was searched for.", "In r²SCAN its bands' parts of the mean Hall coefficient for equal paths nearly cancel, so unequal scattering could change even its sign.", "In r²SCAN its ρλ differs 5-fold between directions, so a polycrystal's Hall coefficient can lie far from this mean."]}, "run_times": ["r²SCAN relaxation of the crystal, with a search for lower electronic states, in our DFT code (6 atoms): 98 s on 32 vCPUs (Intel Xeon).", "r²SCAN Fermi sheets at 295 K, with their orbits in a magnetic field, in our DFT code (6 atoms): 634 s on 16 vCPUs (Intel Xeon).", "r²SCAN Fermi sheets at 0 K, with their orbits in a magnetic field, in our DFT code, 2 runs (6 atoms): 25 to 41 s each on 16 vCPUs (AMD EPYC).", "PBEsol Fermi sheets at 295 K, with their orbits in a magnetic field, in our DFT code, in which at least one calculation stopped for want of memory: 78 s on 16 vCPUs (Intel Xeon).", "PBEsol Fermi sheets at 295 K, with their orbits in a magnetic field, in our DFT code (6 atoms): 47 s on 16 vCPUs (AMD EPYC 9755).", "LAK Fermi sheets at 295 K, with their orbits in a magnetic field, in our DFT code (6 atoms): 333 s on 16 vCPUs (AMD EPYC 9755).", "HSE06 Fermi sheets at 295 K, with their orbits in a magnetic field, in our DFT code (6 atoms): 214 s on 16 vCPUs (Intel Xeon).", "r²SCAN with spin–orbit coupling Fermi sheets at 295 K, with their orbits in a magnetic field, in our DFT code, in which at least one calculation stopped for want of memory: 49 s on 16 vCPUs (AMD EPYC).", "r²SCAN with spin–orbit coupling Fermi sheets at 295 K, with their orbits in a magnetic field, in our DFT code (6 atoms): 35 s on 16 vCPUs (Intel Xeon).", "PBEsol Fermi sheets at 295 K, for the sum over their triangles, in our DFT code, 2 runs (6 atoms): 32 to 88 s each on 16 vCPUs (AMD EPYC, Intel Xeon).", "r²SCAN with spin–orbit coupling Fermi sheets at 295 K, for the sum over their triangles, in our DFT code (6 atoms): 107 s on 16 vCPUs (Intel Xeon)."]}